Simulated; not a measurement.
{"formula": "Ba3Fe3NbSi2O14", "space_group": "P321", "property": "lattice thermal conductivity", "of": {"temperature_K": 600}, "method": {"name": "the phonons' Boltzmann equation with three-phonon, four-phonon and isotope scattering but none by spins, and wave-like tunnelling between branches, on forces from r²SCAN+U", "program": "The DFT code, phono3py 4.13 and FourPhonon 1.3, with our own scripts for the force constants", "known_error": "In our test of r²SCAN near 300 K on 7 crystals with such strongly damped phonons, it was typically a factor of 1.4 from the measured value, and mostly too low. None of those was a metal or a magnet, or held hydrogen."}, "notes": ["The crystal is taken as perfectly ordered, and any mixing of its elements on one kind of site, as in a solid solution, would usually lower the conductivity, and greatly if their masses differ widely.", "The conductivity is a mean over directions, for the perfect lattice as it is at 0 K, whether or not that survives to this temperature.", "The force constants were fitted to the forces in 62 randomly displaced supercells, with Born charges found by perturbation theory with PBEsol+U, on the crystal as relaxed in that, with a U of 3.5 eV on Fe.", "The strongest bonds set the cubic forces' share, which says little of a loosely held atom.", "The carriers' medians are weighted by the heat that each mode carries, and that of the free path needn't be the product of the other two. These medians follow whichever modes still carry the heat, so more scattering can raise them.", "Branches are counted from the lowest at each wavevector.", "The phonons' mesh has 225 wavevectors, and a listed mode's share of the heat is that of all its equivalent wavevectors together. The modes nearest Γ also stand for the longer waves that the mesh misses, so their shares, and those of the lowest frequencies, depend on the mesh.", "Tunnelling between branches is in the conductivity, and is left out of the shares of the heat and of the medians.", "The grains' walls are taken to scatter every phonon. The values by axis within one grain have the bulk crystal's tunnelling.", "An element's sites are numbered in the order in which the structure lists them.", "The heat capacity and the diffusivity too are the vibrations' alone.", "Wavevectors q are in the reciprocal axes of the conventional cell.", "The remaining notes are on the crystal's structure and ground state.", "In our tests on oxides, the gap in r²SCAN with a U missed measured ones by 0.5 eV on average, and was about as often too wide as too narrow.", "r²SCAN+U can choose the wrong magnetic order, or give one to a crystal that really has none."], "caution": "Some of these results are doubtful; see the notes after them.", "structure": {"cell": {"a": 8.577, "c": 5.249}, "sites": [["Ba", "3e", 0.4317, 0, 0], ["Fe", "3f", 0.7478, 0, 0.5], ["Nb", "1a", 0, 0, 0], ["Si", "2d", "1/3", "2/3", 0.5234], ["O", "2d", "1/3", "2/3", 0.2191], ["O", "6g", 0.1006, 0.2158, 0.224], ["O", "6g", 0.1769, 0.7016, 0.6476]], "relaxed_in": "r²SCAN+U (U = 2.5 eV on Fe)", "starting_structure": "a calculated one from the Materials Project"}, "values": {"conductivity_W_per_m_K": 1.4, "conductivity_by_axis_W_per_m_K": {"a": 1.2, "b": 1.2, "c": 1.7}, "isotopically_pure_conductivity_W_per_m_K": 1.4, "conductivity_in_100_nm_grains_W_per_m_K": 1.3, "conductivity_by_axis_within_one_100_nm_grain_W_per_m_K": {"a": 1.2, "b": 1.2, "c": 1.5}, "frequency_below_which_heat_is_carried_in_100_nm_grains_cm-1": {"50%": 49, "90%": 298}, "percent_of_heat_by_the_lowest_three_branches_in_100_nm_grains": 68, "lattice_thermal_diffusivity_mm2_per_s": 0.53, "isochoric_heat_capacity_MJ_per_m3_K": 2.6, "heat_carriers": {"median_free_path_nm": 10, "median_speed_km_per_s": 2.5, "median_lifetime_ps": 3.6, "percent_of_heat_capacity_that_carries_half_the_heat": 0.45}, "frequency_below_which_heat_is_carried_cm-1": {"50%": 45, "90%": 255}, "percent_of_heat_by_frequency_cm-1": {"0 to 100": 78, "100 to 200": 8, "200 to 300": 5, "300 to 400": 1, "400 to 500": 2, "500 to 600": 3, "over 600": 3}, "percent_of_heat_by_branch": {"1": 23, "2": 29, "3": 20, "4": 2, "5": 1, "6": 1, "7 to 69": 24}, "modes_that_carry_the_most_heat": [{"branch": 2, "at": "q = (1/5, 0, 0)", "equivalent_wavevectors": 6, "frequency_cm-1": 28, "speed_km_per_s": 3.0, "lifetime_ps": 9.8, "percent_of_heat": 7.5}, {"branch": 3, "at": "q = (1/5, 0, 0)", "equivalent_wavevectors": 6, "frequency_cm-1": 44, "speed_km_per_s": 4.4, "lifetime_ps": 3.7, "percent_of_heat": 6.4}, {"branch": 1, "at": "q = (1/5, 0, 0)", "equivalent_wavevectors": 6, "frequency_cm-1": 23, "speed_km_per_s": 2.6, "lifetime_ps": 9.8, "percent_of_heat": 5.5}, {"branch": 3, "at": "q = (0, 0, 1/9)", "equivalent_wavevectors": 2, "frequency_cm-1": 41, "speed_km_per_s": 5.4, "lifetime_ps": 8.0, "percent_of_heat": 5.4}, {"branch": 1, "at": "q = (0, 1/5, 1/9)", "equivalent_wavevectors": 6, "frequency_cm-1": 31, "speed_km_per_s": 2.7, "lifetime_ps": 8.0, "percent_of_heat": 4.0}, {"branch": 2, "at": "q = (1/5, 0, 1/9)", "equivalent_wavevectors": 6, "frequency_cm-1": 30, "speed_km_per_s": 2.5, "lifetime_ps": 8.3, "percent_of_heat": 3.5}, {"branch": 3, "at": "q = (0, 1/5, 1/9)", "equivalent_wavevectors": 6, "frequency_cm-1": 58, "speed_km_per_s": 4.2, "lifetime_ps": 2.7, "percent_of_heat": 3.4}, {"branch": 2, "at": "q = (0, 1/5, 1/9)", "equivalent_wavevectors": 6, "frequency_cm-1": 34, "speed_km_per_s": 2.9, "lifetime_ps": 5.5, "percent_of_heat": 3.2}], "heat_capacity_weighted_anharmonic_linewidth_percent_of_frequency": 6.9, "cubic_forces_at_classical_thermal_displacements_percent_of_harmonic": 23, "four_phonon_percent_of_heat_carrying_phonons_scattering": 14, "tunnelling_percent_of_conductivity": 47}, "ground_state": {"method": "r²SCAN+U", "program": "dft", "energy_above_hull_meV_per_atom": 3, "magnetic_order": "ferrimagnetic", "kind_of_order_is_decided_in_this_method": false}, "notes_on_the_results": {"notes": ["The forces are those of the ferrimagnetic state that was calculated, at 0 K. Its spins then have less symmetry than the crystal, so the fit averages the force constants over their domains, and misses the harmonic forces by 0.4%. Heat that the spins carry is left out, and so is their scattering of phonons. That scattering would lower the lattice's part, above all where the spins are disordered. In our test at 300 K, MnF₂, MnO and MnTe, and NiO and Fe₂O₃ with a U, came out at 0.7 to 1.4 times their measured conductivities, but Cr₂O₃ at 3.4 times.", "The conductivity would be 10% higher without four-phonon scattering, and unchanged in the relaxation-time approximation.", "Our own correction for the longest sound waves, which phono3py's mesh samples poorly, gives 10% of the conductivity.", "Tunnelling isn't calculated again for the mean values without four-phonon scattering, with one isotope of each element and in grains, but is held at 0.65 W/(m K).", "By the fitted force constants, the lowest optical mode at Γ is 71 cm⁻¹, with 60% of its kinetic energy on O (59% on O2), 20% on Ba and 18% on Nb; and the lowest mode of the waves that double the cell, at M, is 50 cm⁻¹, with 38% of its kinetic energy on Ba, 33% on O (25% on O2) and 16% on Nb.", "At 600 K its phonons are strongly damped. Heat then also shifts their frequencies, which is left out, and can change the value by a third or more.", "A separate calculation of its harmonic spectrum, by frozen waves, found no imaginary mode at its own wavevectors.", "The remaining notes are on the crystal's structure and ground state.", "The magnetic order is undecided, since most of the net moment is that of Fe spins, alone or in chains or layers, on which the other spins' couplings largely cancel, and no order was obtained that differs only in that these alternate.", "A non-collinear magnetic order, of which none was calculated, is likely to be lower."]}, "run_times": {"this_property": ["Drawing of randomly displaced supercells: 2 s on 4 vCPUs (Intel Xeon).", "r²SCAN+U single point, 66 runs (spin-polarised): from 15 s (92 atoms, 2 k-points) to 84 s (115 atoms, 2×2×2 k-mesh) on 16 vCPUs (AMD EPYC), summing to 35 min.", "PBEsol+U single point (23 atoms, 36 k-points, spin-polarised): 33 s on 4 vCPUs (AMD EPYC).", "PBEsol+U single point (23 atoms, 120 k-points, spin-polarised): 28 s on 16 vCPUs (AMD EPYC).", "PBEsol+U relaxation (23 atoms, 36 k-points, spin-polarised, 8 steps): 29 s on 16 vCPUs (AMD EPYC).", "PBEsol+U single point with band energies, 3 runs (23 atoms, 120 k-points, spin-polarised): from 26 s (bands at 15 k-points) to 56 s (bands at 80 k-points) on 16 vCPUs (AMD EPYC), summing to 2.0 min.", "PBEsol+U DFPT permittivity and Born charges with their ground state (23 atoms, 48 k-points, 360-point k-mesh for the field's response in a reduced basis, spin-polarised): 10 min on 32 vCPUs (AMD EPYC).", "phono3py and FourPhonon, phonon Boltzmann transport with three-phonon scattering and randomly sampled four-phonon processes, after a fit of force constants to given forces (23 atoms, 225 three-phonon q-points): 3.3 min on 16 vCPUs (AMD EPYC).", "Together these used 17 vCPU-hours."]}}